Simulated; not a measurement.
{"formula": "NbW4Mo", "space_group": "C2/m", "property": "optical response and colour of a metal", "method": {"name": "r²SCAN", "program": "dft", "known_error": "In our tests on 21 metals, its reflectance near 633 nm missed the measured one by 4 percentage points in the median, but by 19 to 28 in copper, TiN and AuAl₂, and in an earlier test by 38 in VN."}, "notes": ["The spectrum is that of independent particles, without local fields or spin–orbit coupling. The free electrons' damping isn't calculated, but taken as 0.1 eV. The transitions between bands are smeared by 0.1 eV, and their lifetimes, which would smooth peaks and dips, are left out.", "A reflectance is a flat surface's at normal incidence, and the colour is that of its mirror reflection in daylight. They and ε are means over polarisations. The film is free-standing and has that mean ε, and the sunlight is AM1.5G. The sphere is far smaller than the wavelength, and a value for a range is a mean over photon energy.", "The lowest plasmon is taken as the first energy at which ε₁ rises through zero with an ε₂ under 2, or under 5 if that zero is sharp. The strongest peak of energy loss can lie far higher. Over 8 eV ε₁ often grazes zero, so the plasmon can be many eV wide, and another zero could have counted. Its energy hasn't been tested against measurement."], "values": {"unscreened_plasma_energy_of_free_electrons_eV": 6.96, "least_unscreened_plasma_energy_over_polarisations_eV": 6.7, "polarisation_of_plasmon_and_onset": "none, as they are those of the mean ε", "lowest_plasmon_eV": 15.29, "interband_onset_eV": null, "reflectance_percent": {"450 nm": 53, "550 nm": 56, "633 nm": 58, "650 nm": 59}, "permittivity_at_633_nm": {"ε1": -0.85, "ε2": 26}, "interband_ε2": {"0.5 eV": 40, "0.75 eV": 22, "1 eV": 29, "1.25 eV": 32, "1.5 eV": 31, "2 eV": 25, "3 eV": 22, "5 eV": 23}, "plasmonic_quality_−ε1/ε2_at_633_nm": 0.03, "colour_CIELAB": {"L*": 80, "a*": 1, "b*": 2, "C*": 3}, "sunlight_absorbed_by_an_opaque_piece_percent": 36, "daylight_through_a_10_nm_film_percent": 18, "width_of_hyperbolic_range_eV": 0.0, "absorption_of_a_small_sphere_in_water_um2_per_um3": {"400 to 700 nm": 11, "700 to 1350 nm": 4.4}, "mean_interband_ε2_from_800_to_2500_nm": 29}, "structure": {"cell": {"a": 9.554, "b": 4.506, "c": 5.506, "beta": 125.17}, "sites": [["Nb", "2a", 0, 0, 0], ["W", "4i", 0.3313, 0, 0.6647], ["W", "4i", 0.3353, 0, 0.1684], ["Mo", "2c", 0, 0, 0.5]], "relaxed_in": "r²SCAN", "starting_structure": "a calculated one from the Alexandria database"}, "ground_state": {"method": "r²SCAN", "program": "dft", "energy_above_hull_meV_per_atom": 7, "magnetic_order": "none"}, "notes_on_the_results": {"notes": ["The free electrons' plasma energy is 6.96 eV (7.1 along b, 7.1 perpendicular to the bc plane and 6.7 along c). The mean ε₁ first rises through zero at 2.11 eV, but with an ε₂ of 25 that is too damped to count as a plasmon. The lowest zero that is sharp, or has little loss, is the plasmon at 15.29 eV.", "Up to 8 eV, the mean ε₂ of the transitions between bands has local peaks of 32 at 1.3 eV and 25 at 5.3 eV. It is already over 1 at 0.3 eV, the lowest energy that is looked at, so no onset is given. A clear window, in which it stays under 1 just above the plasmon, is looked for only where the plasmon lies under 5 eV.", "The absorption of a small sphere of it in water has no strong, clear peak between 0.5 and 5 eV, but rises to 22 μm² per μm³ by 5 eV. The sphere's plasmon needs ε₁ near −3.5 and a small ε₂.", "From 3.12 eV to 3.40 eV, ε₁ is negative for one polarisation and positive for another, and that is the widest of several such stretches. But to count as hyperbolic it has to be larger in size than ε₂ in both, and no such range is 0.05 eV wide. Within that stretch it comes nearest at 3.24 eV, where ε is −0.32 + 20i at 53° from a and 0.59 + 20i along b."]}, "run_times": {"this_property": ["r²SCAN single point with independent-particle optics (6 atoms, 576 k-points, 144-point k-mesh for the optics, 104 bands, k·p interpolation between the k-points): 2.3 min on 4 vCPUs (AMD EPYC)."]}}